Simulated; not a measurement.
{"material": "amorphous SiO₂/largely crystalline HfO₂ with an oxide layer of 50% Ce and 50% Mg", "family": "dipole layers between amorphous silica and largely crystalline hafnia", "design": {"dopant": "Ce", "codopant": "Mg", "share": 50}, "added_cations_1e14_per_cm2": {"Ce": 3.63, "Mg": 3.63}, "method": "Learned potentials made this structure. NEP89 quenched the two films, and PET-MAD relaxed them, and then, with every mass set to 25 u, melted the middle of the stack at 5000 K, held it at 3200 K for 4.5 ps, cooled it to 1400 K in 9 ps and then to 100 K, and relaxed it. r²SCAN at 500 eV (PAW, Γ point, dipole correction) then relaxed it for up to 12 steps, towards 0.12 eV/Å. Atoms tagged 0 stayed where the potentials put them, and those tagged 2 moved as one body. The undoped stacks' and crystalline oxides' values were calculated beforehand in the DFT code, with the same PAW files. A threshold shift is the vacuum step of a blank, which is the same stack with a layer of HfO₂, less this stack's.", "check_against_measurements": "This method missed its check: for six elements, differences between mean shifts were 0.32 V off, where 0.25 was allowed and predicting no change gives 0.44. That supports a large change's direction, and not its size. The other quantities are unchecked. No measured shift was compared for Ce.", "limits": "There is no silicon channel, gate metal or fixed charge, and the layer was put at the interface by hand. The potentials have no explicit long-range electrostatics. PET-MAD's energies favour large dipoles more than r²SCAN's do, so it probably exaggerates differences between layers. The slab's free faces can set its gap. The melt's height is fixed by an assumed volume for each oxide, which the added thickness mostly repeats.", "note": "This is one small glass. Its step scatters from glass to glass by 0.6 to 1.2 V, depending on the layer, so only the mean of many is a prediction. A state's shares are as the DFT code divides it among the atoms, and another division would give other shares.", "zero_of_the_shifts": "The blank only adds HfO₂ to HfO₂, which should shift nothing, yet its vacuum step lies 0.26 ± 0.05 V from that of the stack with no layer, for an unknown cause. So the zero of these shifts is unsure by about that much, and those from the blank were mostly more negative than the measured ones.", "threshold_shift_of_all_cells_V": {"mean": -0.422, "standard_error": 0.064, "cells": 125, "mean_from_the_stack_with_no_layer": -0.147}, "r2SCAN": {"vacuum_step_hafnia_less_silica_eV": -2.185, "slab_gap_eV": 1.427, "highest_filled_state_shares": {"O": 0.95, "Si": 0.04, "Hf": 0.0, "Mg": 0.01, "Ce": 0.0}, "lowest_empty_state_shares": {"O": 0.03, "Si": 0.0, "Hf": 0.0, "Mg": 0.0, "Ce": 0.96}, "threshold_shift_V": 0.327, "largest_force_left_eV_per_angstrom": 0.077, "dopants": {"Ce": {"effective_coordination_number": 4.95, "oxygen_bond_angstrom": 2.236, "share_of_its_oxygens_on_Si": 0.47, "share_of_its_oxygens_on_Hf": 0.47}, "Mg": {"effective_coordination_number": 4.14, "oxygen_bond_angstrom": 1.999, "share_of_its_oxygens_on_Si": 0.5, "share_of_its_oxygens_on_Hf": 0.43}}, "Si_O_Si_bridges": 42, "oxygens_on_one_Si": 12, "O_O_bonds": 0}, "structure_from_the_learned_potentials": {"cell_angstrom": [10.5, 10.5, 29.0], "elements": "O O Si O Si O O O O O Si Si O O O O O O O Si O O Si O O O O O Si O O O O Si O Si O Si O O Si O O O Si O O O Si O Si Si Si Si Si O O O O O O O O O Si Si Si Si O Si O Si Hf O O O Hf Hf O O O O O O Hf Hf O O O O O O O O O O O O O O O Hf Hf O O Hf Hf O O Hf Hf O O O Hf O O Hf Hf Hf O Hf O O O O O Hf O O Hf Hf O Hf O O O O Hf Hf O O Hf Hf Mg Mg O Mg O O Mg O O Ce O Ce O O Ce O O O Ce O", "tags": "00010011011110000011101100110101000001010110010010111111110011111000000011221221212122212111122122222211211112222122112211212112221121111212111211111111111111111111", "positions_angstrom": [[3.497, 2.172, 6.404], [4.709, 10.22, 8.731], [0.591, 2.062, 8.766], [7.466, 2.565, 9.639], [2.102, 1.363, 6.414], [1.678, 7.81, 5.306], [0.816, 1.994, 10.359], [3.402, 5.434, 10.022], [9.574, 1.588, 8.422], [0.588, 9.687, 12.01], [6.835, 4.055, 9.934], [9.361, 5.164, 11.501], [5.502, 4.049, 10.856], [1.025, 2.388, 5.748], [9.637, 4.157, 6.497], [4.038, 8.484, 5.958], [7.383, 0.137, 8.373], [5.687, 0.768, 6.564], [4.741, 7.438, 11.001], [3.977, 4.487, 11.184], [10.184, 6.015, 10.394], [10.448, 8.305, 9.039], [4.489, 0.999, 9.699], [7.895, 4.87, 10.846], [1.365, 6.654, 7.686], [8.922, 6.267, 8.117], [8.143, 7.672, 10.305], [2.335, 7.856, 9.96], [2.509, 8.99, 6.064], [1.166, 7.101, 15.903], [2.26, 10.498, 5.539], [3.013, 0.741, 10.362], [4.19, 7.248, 8.335], [8.236, 1.189, 9.241], [9.948, 6.637, 5.771], [6.011, 10.142, 7.705], [7.526, 5.428, 6.077], [3.757, 7.021, 9.876], [5.747, 3.474, 6.479], [6.606, 9.502, 11.448], [4.978, 2.168, 7.018], [1.705, 6.702, 13.075], [9.256, 6.02, 12.879], [4.911, 2.234, 8.661], [9.001, 5.64, 6.625], [8.852, 0.352, 10.52], [5.216, 6.1, 6.439], [1.629, 1.094, 7.962], [9.41, 2.752, 13.072], [0.963, 3.523, 8.126], [7.548, 8.235, 11.727], [9.399, 7.093, 9.436], [5.648, 0.05, 12.236], [2.178, 1.866, 11.234], [2.874, 5.806, 13.808], [2.139, 4.742, 14.8], [3.028, 3.198, 11.166], [2.039, 1.293, 12.726], [6.573, 4.87, 8.532], [2.074, 9.091, 7.617], [4.393, 9.653, 12.729], [6.266, 0.864, 13.472], [9.558, 1.127, 12.842], [5.389, 1.127, 11.022], [9.61, 10.304, 11.84], [6.244, 4.941, 6.924], [4.938, 7.596, 6.966], [1.471, 7.997, 8.612], [6.199, 8.6, 7.239], [1.042, 6.544, 6.088], [1.518, 5.007, 5.804], [0.704, 3.779, 6.523], [9.895, 8.997, 19.49], [9.952, 3.686, 11.858], [6.453, 6.618, 21.879], [9.953, 4.095, 21.689], [4.907, 1.244, 18.123], [8.203, 5.502, 22.171], [8.199, 9.382, 23.625], [8.006, 7.931, 19.395], [6.453, 4.093, 21.687], [2.938, 0.385, 18.084], [2.953, 6.617, 21.88], [8.054, 1.541, 16.122], [4.702, 5.503, 22.171], [1.201, 0.255, 22.157], [8.206, 6.943, 23.691], [2.925, 5.411, 18.001], [9.952, 1.374, 21.871], [1.458, 2.836, 19.506], [6.148, 4.11, 15.095], [9.626, 2.326, 18.689], [9.978, 7.59, 17.967], [4.7, 9.382, 23.629], [4.703, 6.942, 23.694], [1.184, 5.364, 20.075], [6.45, 9.346, 21.675], [4.701, 4.129, 23.64], [9.953, 6.62, 21.869], [4.7, 1.687, 23.686], [9.953, 9.349, 21.673], [6.453, 8.092, 23.262], [0.532, 4.127, 15.8], [4.726, 0.083, 20.009], [2.953, 9.343, 21.675], [6.288, 4.106, 19.488], [10.161, 4.04, 19.551], [10.044, 9.656, 14.917], [1.082, 2.237, 16.539], [1.202, 5.503, 22.17], [9.953, 8.09, 23.256], [1.203, 4.129, 23.642], [1.202, 1.686, 23.688], [4.412, 2.96, 19.059], [2.953, 8.092, 23.262], [2.952, 1.37, 21.869], [6.789, 2.336, 18.678], [1.014, 1.253, 18.365], [9.953, 2.836, 23.269], [6.452, 2.835, 23.267], [4.668, 5.296, 20.108], [6.568, 2.135, 14.966], [8.201, 4.128, 23.643], [2.054, 9.388, 14.355], [2.951, 4.093, 21.686], [9.219, 5.036, 15.591], [3.055, 8.065, 17.609], [4.701, 0.254, 22.155], [1.198, 6.942, 23.691], [6.452, 1.37, 21.873], [8.199, 1.022, 18.007], [2.937, 4.22, 19.584], [8.202, 1.687, 23.689], [3.039, 9.252, 19.417], [9.998, 10.358, 17.962], [8.27, 4.85, 19.811], [6.258, 5.471, 18.065], [1.201, 9.381, 23.628], [1.375, 6.791, 17.911], [8.202, 0.256, 22.156], [8.243, 10.466, 19.997], [3.902, 6.916, 14.46], [6.46, 9.154, 19.628], [2.952, 2.836, 23.265], [2.517, 9.807, 12.351], [4.89, 7.701, 12.859], [4.788, 8.071, 19.484], [2.902, 8.136, 15.636], [5.097, 1.624, 16.235], [0.126, 4.925, 17.75], [4.552, 6.517, 18.331], [3.861, 5.107, 12.685], [1.333, 8.08, 19.548], [0.851, 0.698, 14.636], [1.16, 0.025, 20.028], [0.166, 7.859, 13.977], [7.95, 3.184, 13.545], [10.476, 2.885, 14.294], [8.302, 6.29, 17.528], [8.815, 8.992, 12.475], [7.37, 6.96, 15.869], [6.817, 7.25, 12.784], [7.416, 5.46, 14.248], [6.458, 10.3, 17.968]]}, "structure_after_r2SCAN": {"cell_angstrom": [10.5, 10.5, 29.0], "elements": "O O Si O Si O O O O O Si Si O O O O O O O Si O O Si O O O O O Si O O O O Si O Si O Si O O Si O O O Si O O O Si O Si Si Si Si Si O O O O O O O O O Si Si Si Si O Si O Si Hf O O O Hf Hf O O O O O O Hf Hf O O O O O O O O O O O O O O O Hf Hf O O Hf Hf O O Hf Hf O O O Hf O O Hf Hf Hf O Hf O O O O O Hf O O Hf Hf O Hf O O O O Hf Hf O O Hf Hf Mg Mg O Mg O O Mg O O Ce O Ce O O Ce O O O Ce O", "tags": "00010011011110000011101100110101000001010110010010111111110011111000000011221221212122212111122122222211211112222122112211212112221121111212111211111111111111111111", "positions_angstrom": [[3.497, 2.172, 6.404], [4.709, 10.22, 8.731], [0.591, 2.062, 8.766], [7.488, 2.571, 9.639], [2.102, 1.363, 6.414], [1.678, 7.81, 5.306], [0.852, 1.98, 10.35], [3.457, 5.446, 10.005], [9.574, 1.588, 8.422], [0.652, 9.713, 11.926], [6.885, 4.066, 9.918], [9.448, 5.179, 11.417], [5.571, 4.049, 10.856], [1.025, 2.388, 5.748], [9.637, 4.157, 6.497], [4.038, 8.484, 5.958], [7.383, 0.137, 8.373], [5.687, 0.768, 6.564], [4.735, 7.509, 10.98], [4.046, 4.494, 11.145], [10.258, 6.034, 10.323], [10.448, 8.305, 9.039], [4.514, 1.002, 9.69], [7.968, 4.887, 10.804], [1.365, 6.654, 7.686], [8.922, 6.267, 8.117], [8.172, 7.672, 10.267], [2.329, 7.848, 9.96], [2.509, 8.99, 6.064], [1.392, 7.223, 15.76], [2.26, 10.498, 5.539], [3.054, 0.73, 10.388], [4.19, 7.248, 8.335], [8.236, 1.189, 9.241], [9.948, 6.637, 5.771], [6.011, 10.142, 7.705], [7.526, 5.428, 6.077], [3.76, 7.04, 9.868], [5.747, 3.474, 6.479], [6.632, 9.499, 11.408], [4.978, 2.168, 7.018], [1.887, 6.817, 12.965], [9.384, 6.038, 12.795], [4.911, 2.234, 8.661], [9.001, 5.64, 6.625], [8.862, 0.355, 10.509], [5.216, 6.1, 6.439], [1.629, 1.094, 7.962], [9.553, 2.803, 12.952], [0.963, 3.523, 8.126], [7.621, 8.268, 11.673], [9.422, 7.096, 9.402], [5.741, 0.101, 12.2], [2.22, 1.898, 11.205], [3.033, 5.909, 13.712], [2.3, 4.849, 14.701], [3.091, 3.209, 11.112], [2.074, 1.352, 12.702], [6.573, 4.87, 8.532], [2.074, 9.091, 7.617], [4.473, 9.755, 12.746], [6.477, 0.888, 13.38], [9.652, 1.168, 12.781], [5.449, 1.154, 10.987], [9.674, 10.328, 11.794], [6.244, 4.941, 6.924], [4.938, 7.596, 6.966], [1.471, 7.997, 8.612], [6.199, 8.6, 7.239], [1.042, 6.544, 6.088], [1.518, 5.007, 5.804], [0.704, 3.779, 6.523], [10.298, 9.208, 19.284], [10.084, 3.714, 11.727], [6.865, 6.824, 21.652], [10.365, 4.301, 21.462], [5.305, 1.429, 17.956], [8.615, 5.709, 21.944], [8.611, 9.588, 23.398], [8.387, 8.12, 19.184], [6.865, 4.3, 21.46], [3.322, 0.584, 17.906], [3.365, 6.824, 21.654], [8.412, 1.7, 15.904], [5.114, 5.71, 21.944], [1.613, 0.461, 21.93], [8.618, 7.149, 23.464], [3.328, 5.594, 17.776], [10.364, 1.581, 21.644], [1.87, 3.048, 19.27], [6.337, 4.166, 14.997], [10.015, 2.511, 18.501], [10.376, 7.78, 17.834], [5.112, 9.589, 23.402], [5.115, 7.148, 23.467], [1.59, 5.578, 19.834], [6.862, 9.552, 21.449], [5.113, 4.335, 23.413], [10.365, 6.826, 21.642], [5.113, 1.893, 23.459], [10.365, 9.555, 21.447], [6.866, 8.299, 23.035], [0.722, 4.201, 15.658], [5.132, 0.272, 19.799], [3.365, 9.55, 21.448], [6.69, 4.312, 19.258], [10.559, 4.216, 19.351], [10.093, 9.663, 14.794], [1.344, 2.328, 16.327], [1.614, 5.709, 21.943], [10.365, 8.297, 23.029], [1.615, 4.335, 23.415], [1.614, 1.893, 23.461], [4.829, 3.18, 18.837], [3.365, 8.298, 23.035], [3.364, 1.576, 21.643], [7.191, 2.535, 18.459], [1.413, 1.442, 18.183], [10.365, 3.042, 23.042], [6.864, 3.042, 23.04], [5.078, 5.516, 19.876], [6.837, 2.215, 14.808], [8.613, 4.335, 23.417], [2.12, 9.512, 14.25], [3.363, 4.3, 21.459], [9.413, 5.108, 15.502], [3.37, 8.252, 17.393], [5.113, 0.46, 21.928], [1.61, 7.148, 23.464], [6.864, 1.576, 21.646], [8.592, 1.208, 17.798], [3.359, 4.424, 19.362], [8.614, 1.893, 23.463], [3.426, 9.436, 19.191], [10.406, 10.55, 17.723], [8.67, 5.046, 19.574], [6.656, 5.651, 17.813], [1.613, 9.588, 23.401], [1.744, 6.941, 17.773], [8.614, 0.463, 21.929], [8.65, 10.664, 19.771], [4.073, 7.005, 14.362], [6.856, 9.342, 19.408], [3.364, 3.042, 23.038], [2.598, 9.874, 12.243], [5.016, 7.823, 12.789], [5.183, 8.272, 19.204], [3.084, 8.303, 15.446], [5.38, 1.727, 16.066], [0.47, 5.103, 17.564], [4.95, 6.706, 18.056], [3.974, 5.115, 12.64], [1.737, 8.278, 19.377], [0.881, 0.751, 14.572], [1.534, 0.217, 19.818], [0.279, 7.891, 13.88], [8.092, 3.272, 13.383], [10.615, 2.974, 14.163], [8.705, 6.493, 17.33], [8.88, 9.02, 12.425], [7.84, 7.202, 15.647], [6.909, 7.269, 12.725], [7.565, 5.549, 14.17], [6.863, 10.497, 17.76]]}, "run_times": ["melt and quench of 2 cells with the learned potential PET-MAD, 64 runs (164 atoms): 2,116 to 5,305 s each on 4 vCPUs (AMD EPYC, Intel Xeon).", "r²SCAN relaxation, 128 runs (164 atoms): 418 to 20,547 s each on 16 vCPUs (AMD EPYC, Intel Xeon).", "HSE06 single point, 4 runs (164 atoms): 503 to 865 s each on 16 vCPUs (AMD EPYC, Intel Xeon)."]}